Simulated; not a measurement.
{"reaction": "SnMe3(NEtMe) → SnMe3 + NEtMe", "what": "Loss of NEtMe from (ethylmethylamido)trimethyltin as a radical, in the gas", "ligands": {"Me": "methyl", "NEtMe": "ethylmethylamido"}, "about": "Each species is calculated as one uncharged molecule in vacuum, in its lowest form found, whatever its form in a real solid, liquid or vapour. Molecules are chosen to fill series, and some have never been made.", "series": ["Loss of NEtMe from MMe3(NEtMe) as a radical, in the gas", "Loss of X from SnMe3X as a radical, in the gas", "Loss of NEtMe from Sn(NEtMe)Z3 as a radical, in the gas"], "method": {"program": "The DFT code, in Gaussian basis sets, with all electrons and scalar relativity (X2C).", "structures": "Shapes, conformers and spins were searched with the learned potential OrbMol-v2. The lowest few of each spin were then relaxed in PBE0-D3(BJ), which also gave the harmonic vibrations. That used x2c-TZVPPall on C and H, and the energies' basis on other atoms.", "energies": "Single points on those structures, each with a search for lower electronic states, in x2c-TZVPPall (quadruple zeta from K on) with added diffuse functions, and with no counterpoise correction. Open shells are unrestricted, and so is a singlet where that lowers it. Each species has the spin that is lowest in ωB97M-V, which is the main method. ωB97M(2) is a double hybrid.", "CCSD(T)": "On restricted Hartree–Fock orbitals, in x2c-TZVPPall, plus MP2's change on going to x2c-QZVPPall with added diffuse functions. Hf to Hg instead have cc-pwCVTZ-PP and cc-pwCVQZ-PP, with core potentials. The valence is correlated, with any shells just under it, and the rest is frozen. It isn't extrapolated to a complete basis.", "thermal_terms": "An ideal gas at 1 bar, of rigid rotors with PBE0-D3(BJ)'s unscaled harmonic vibrations. The entropy of modes under about 100 cm⁻¹ is damped by Grimme's formula. Only one conformer counts, so entropies and free energies of floppy molecules are rough. All the methods share these terms, and the spin–orbit shift.", "charges_and_bond_orders": "Intrinsic charges and spin populations come from the DFT code's own form of intrinsic atomic orbitals, and bond orders are Wiberg–Mayer indices in similar orbitals.", "spin_orbit_coupling": "Its shift is that of self-consistent two-component PBE0, in a triple-zeta basis with spin–orbit core potentials on heavy atoms. A light degenerate radical has its first-order lowering instead, and a free F, Cl or Br atom has its hydride's shift plus that lowering (an atom's from the DFT code's built-in PBE atom)."}, "check_against_measurements": "This reaction counts as unchecked, as the check had too few cases like it. On 36 measured main-group bond enthalpies (nearly all to H, halogens or alkyls, and none of them to Ga or In), ωB97M-V is off by a mean of 10 kJ/mol (3.1%), and passes the marks that were set beforehand.", "check_of_the_search": "Of 139 random reactions that were searched again, with 2.5 times the effort and other random starts, 0 of 263 species and 2 of 32 saddles came out over 4 kJ/mol lower. The largest fall in a barrier was 41 kJ/mol (13%). The reaction enthalpies moved by a mean of 0.1 kJ/mol (0.04%). That leaves out 1 whose repeat hadn't ended.", "products_less_reactants": {"enthalpy_at_298_K_kJ_per_mol": {"ωB97M-V": 263.8, "PBE0-D3(BJ)": 249.0, "r²SCAN-D4": 234.8, "ωB97M(2)": 272.5, "CCSD(T)": 273.1}, "agreement": "The 5 values agree on its sign. They span 38 kJ/mol, or 15% of ωB97M-V's.", "its_parts_kJ_per_mol": {"ωB97M-V electronic energy": 276.1, "spin–orbit shift": -0.3, "PBE0-D3(BJ) zero-point energy": -13.9, "heating to 298 K": 2.0}, "PBE0-D3(BJ)_entropy_at_298_K_J_per_mol_K": 190, "ωB97M-V_Gibbs_energy_at_1_bar_kJ_per_mol": {"298 K": 207, "500 K": 168, "700 K": 130}, "D3(BJ)_dispersion's_part_of_PBE0's_value_kJ_per_mol": 19.4}, "the_broken_bond_in_PBE0-D3(BJ)": {"ligand": "NEtMe", "distances_Å": {"Sn–N": 2.056}, "bond_order": 0.78, "relaxed_force_constant_N_per_m": 241, "ligand's_intrinsic_charge_e": -0.39, "ligand's_Bader_charge_e": -0.57, "electronic_energy_to_part_the_unrelaxed_fragments_kJ_per_mol": 266, "their_relaxation_afterwards_kJ_per_mol": {"the rest": -3, "the ligand": -3}}, "ceilings_on_the_rate": {"method": "A rough ceiling, as no path was searched: the equilibrium constant, times the rate at which the two products would rejoin if every collision of hard spheres 5 Å across did so, and at most kT/h. A barrier to rejoining, a change of spin or the need to line up makes the real rate lower, perhaps by powers of ten. It's the forward rate alone, in the high-pressure limit, so a small molecule at a reactor's pressure can be far slower, and a surface far faster. The rates aren't checked against measurements, and an error of 10 kJ/mol changes one 8-fold at 300 °C. The methods share their entropies, whose error can be tenfold too, and isn't in the spread.", "200 °C": {"log10_of_the_rate_per_s": {"ωB97M-V": -9.4, "PBE0-D3(BJ)": -7.8, "r²SCAN-D4": -6.2, "ωB97M(2)": -10.4, "CCSD(T)": -10.4}, "spread_across_methods_in_powers_of_ten": 4.2, "in_ωB97M-V": {"set_by": "the products' parting", "ΔH_kJ_per_mol": 262, "log10_of_the_prefactor_of_exp(−ΔH/RT)_per_s": 19.6}}, "300 °C": {"log10_of_the_rate_per_s": {"ωB97M-V": -4.4, "PBE0-D3(BJ)": -3.0, "r²SCAN-D4": -1.7, "ωB97M(2)": -5.1, "CCSD(T)": -5.2}, "spread_across_methods_in_powers_of_ten": 3.5, "in_ωB97M-V": {"set_by": "the products' parting", "ΔH_kJ_per_mol": 261, "log10_of_the_prefactor_of_exp(−ΔH/RT)_per_s": 19.5}}, "400 °C": {"log10_of_the_rate_per_s": {"ωB97M-V": -0.8, "PBE0-D3(BJ)": 0.3, "r²SCAN-D4": 1.4, "ωB97M(2)": -1.5, "CCSD(T)": -1.5}, "spread_across_methods_in_powers_of_ten": 3.0, "in_ωB97M-V": {"set_by": "the products' parting", "ΔH_kJ_per_mol": 260, "log10_of_the_prefactor_of_exp(−ΔH/RT)_per_s": 19.4}}}, "species": [{"species": "SnMe3(NEtMe)", "name": "(ethylmethylamido)trimethyltin", "formula": "C6H17NSn", "spin": "singlet", "starts_relaxed": {"by the learned potential": 32, "by DFT, until clearly higher": 3}, "in_PBE0-D3(BJ)": {"bonds_to_the_centre": [{"ligand": "Me", "count": 2, "distances_Å": {"Sn–C": 2.142}, "bond_order": 0.88, "relaxed_force_constant_N_per_m": 216, "ligand's_intrinsic_charge_e": -0.28}, {"ligand": "Me", "count": 1, "distances_Å": {"Sn–C": 2.152}, "bond_order": 0.84, "relaxed_force_constant_N_per_m": 206, "ligand's_intrinsic_charge_e": -0.3}, {"ligand": "NEtMe", "count": 1, "distances_Å": {"Sn–N": 2.056}, "bond_order": 0.78, "relaxed_force_constant_N_per_m": 241, "ligand's_intrinsic_charge_e": -0.39}], "angles_degrees": {"C–Sn–C": [110, 111], "C–Sn–N": [105, 109, 110]}, "centre's_charge_e": {"intrinsic": 1.26, "Bader": 1.74}, "dipole_moment_D": 0.82, "highest_filled_level_eV": -5.69, "orbital_gap_eV": 5.34, "zero_point_energy_kJ_per_mol": 571.8, "entropy_at_298_K_J_per_mol_K": 498, "strongest_harmonic_infrared_bands_[cm⁻¹,km/mol]": [[775, 130], [2906, 92], [2925, 120], [2984, 72], [3110, 65]], "atoms_Å": "Sn 0.000 0.000 0.000; C 0.001 0.848 1.967; H -0.887 0.524 2.510; H 0.886 0.542 2.524; H -0.011 1.936 1.900; C 1.870 0.354 -1.005; H 2.049 1.424 -1.112; H 1.856 -0.098 -1.996; H 2.688 -0.083 -0.432; C -1.653 0.759 -1.132; H -2.571 0.278 -0.795; H -1.743 1.835 -0.982; H -1.521 0.561 -2.194; C -0.651 -2.477 -2.111; C -0.010 -2.920 -0.813; N -0.262 -2.019 0.288; C 0.278 -2.550 1.517; H -0.512 -3.235 -2.883; H -0.209 -1.551 -2.488; H -1.722 -2.311 -1.978; H 1.072 -3.077 -0.980; H -0.411 -3.908 -0.542; H 1.370 -2.710 1.491; H -0.178 -3.523 1.743; H 0.060 -1.889 2.358"}}, {"species": "SnMe3", "name": "trimethyltin", "formula": "C3H9Sn", "spin": "doublet", "⟨S²⟩_in_ωB97M-V": 0.752, "starts_relaxed": {"by the learned potential": 16, "by DFT, until clearly higher": 1}, "in_PBE0-D3(BJ)": {"bonds_to_the_centre": [{"ligand": "Me", "count": 3, "distances_Å": {"Sn–C": 2.164}, "bond_order": 0.91, "relaxed_force_constant_N_per_m": 194, "ligand's_intrinsic_charge_e": -0.28}], "angles_degrees": {"C–Sn–C": [108]}, "centre's_charge_e": {"intrinsic": 0.84, "Bader": 1.14}, "centre's_intrinsic_spin_population": 0.81, "dipole_moment_D": 0.38, "highest_filled_level_eV": -5.3, "orbital_gap_eV": 2.93, "zero_point_energy_kJ_per_mol": 280.2, "entropy_at_298_K_J_per_mol_K": 373, "strongest_harmonic_infrared_bands_[cm⁻¹,km/mol]": [[513, 70], [776, 134], [3052, 39], [3145, 23], [3166, 16]], "atoms_Å": "Sn 0.000 0.000 0.000; C 1.465 -0.328 1.559; H 2.473 -0.183 1.174; H 1.284 0.391 2.361; H 1.377 -1.337 1.961; C -1.965 -0.223 0.880; H -2.063 0.494 1.698; H -2.096 -1.230 1.273; H -2.740 -0.026 0.140; C 0.196 2.050 -0.667; H -0.552 2.279 -1.426; H 0.046 2.709 0.191; H 1.188 2.225 -1.080"}}, {"species": "NEtMe", "name": "ethylmethylaminyl radical", "formula": "C3H8N", "smiles": "CC[N]C", "spin": "doublet", "⟨S²⟩_in_ωB97M-V": 0.754}], "run_times": ["search over shapes, conformers and spins, with the learned potential OrbMol-v2, 3 runs (12 to 25 atoms): 22 to 255 s each on 4 vCPUs (AMD EPYC, Intel Xeon).", "PBE0-D3(BJ) relaxations and vibrations, in the DFT code (25 atoms): 475 s on 8 vCPUs (AMD EPYC).", "single points in four functionals, with PBE0's charges and bond orders, in the DFT code (25 atoms): 195 s on 8 vCPUs (AMD EPYC).", "PBE0-D3(BJ) relaxations and vibrations, in the DFT code, 2 runs (12 to 13 atoms): 32 to 248 s each on 4 vCPUs (AMD EPYC).", "single points in four functionals, with PBE0's charges and bond orders, in the DFT code, 2 runs (12 to 13 atoms): 47 to 102 s each on 4 vCPUs (AMD EPYC).", "PBE0 single points without and with spin–orbit coupling, in the DFT code (25 atoms): 24 s on 8 vCPUs (AMD EPYC).", "CCSD(T) in a triple-zeta basis, and MP2 in a quadruple-zeta one, in the DFT code (25 atoms): 528 s on 32 vCPUs (AMD EPYC).", "PBE0 single points without and with spin–orbit coupling, in the DFT code, 2 runs (12 to 13 atoms): 33 to 35 s each on 4 vCPUs (AMD EPYC).", "CCSD(T) in a triple-zeta basis, and MP2 in a quadruple-zeta one, in the DFT code (13 atoms): 183 s on 16 vCPUs (AMD EPYC).", "CCSD(T) in a triple-zeta basis, and MP2 in a quadruple-zeta one, in the DFT code (12 atoms): 94 s on 8 vCPUs (AMD EPYC).", "PBE0-D3(BJ) single points of the two unrelaxed fragments, in the DFT code (13 atoms): 10 s on 8 vCPUs (AMD EPYC)."]}